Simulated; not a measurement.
{"formula": "NiPd2Pt", "space_group": "C2/m", "property": "orbital make-up of the electronic states", "method": {"name": "r²SCAN, with Löwdin's projections of the states", "program": "our DFT code", "known_error": "In our tests on 61 crystals, our DFT code and VASP agreed within 0.05 eV on a centre and 1 point on a share nine times in ten, but another choice of orbitals often changes a share by 10 to 60% of itself, and typically moves a centre by 0.1 eV, or by 0.3 for an early metal's d and 0.7 for a metal's p."}, "notes": ["Our DFT code projects the states on free atoms' orbitals, made orthogonal by Löwdin's method, and our own script averages over energy, so counts and shares are approximate.", "A shell's centre is the mean energy of the middle 80% of its filled states, over all its element's atoms, and its marks are the means around their 10% and 90% points. Its count includes its share of the bonds, so a formally empty shell has one too.", "Energies are from the Fermi level, and states are counted down to −12 eV. A shell may have gaps between its marks, so its centre is a mean and needn't be a level. Weight in a distant band can pull a mark far out, and the centre too.", "Densities of states are of both spins, and are converged to about 5%, except beside narrow peaks and in dips. Those at the Fermi level are averaged over about 0.1 eV, so beside a steep edge they take in its tail.", "The rest of the states lies in shells that aren't named, such as most elements' outer s, or in no orbital, as between the atoms. Most metals' empty p shells aren't projected on, so their neighbours' counts and shares take in part of that weight.", "These states are calculated without spin–orbit coupling, which would split Pt 5d.", "The remaining notes are on the crystal's structure and ground state.", "r²SCAN can give a metal moments that are too large, or that the real one lacks, and can choose the wrong order."], "caution": "The crystal's structure or ground state is in some doubt; see the notes after the results.", "values": {"filled_shells": {"Ni 3d": {"electrons_per_atom": 8.6, "centre_eV": -2.22, "lower_mark_eV": -4.2, "upper_mark_eV": -0.7}, "Pd 4d": {"electrons_per_atom": 9.3, "centre_eV": -2.94, "lower_mark_eV": -5.2, "upper_mark_eV": -0.7}, "Pt 5d": {"electrons_per_atom": 9.0, "centre_eV": -3.12, "lower_mark_eV": -5.4, "upper_mark_eV": -0.6}}, "states_at_the_fermi_level_per_eV_per_atom": 0.87, "mean_states_per_eV_per_atom_in_ranges_from_the_fermi_level": {"−1.5 to 0 eV": 1.59, "−0.3 to 0 eV": 1.05, "0 to 0.3 eV": 0.72, "0 to 1.5 eV": 0.56}, "shares_at_the_fermi_level_percent": {"Pd 4d": 47, "Pt 5d": 25, "Ni 3d": 18, "the rest": 10}, "states_at_the_fermi_level_per_eV_per_atom_of_its_element": {"Ni 3d": 0.62, "Pd 4d": 0.83, "Pt 5d": 0.89}}, "structure": {"cell": {"a": 9.044, "b": 2.743, "c": 4.664, "beta": 101.78}, "sites": [["Ni", "2a", 0, 0, 0], ["Pd", "4i", 0.2583, 0, 0.7576], ["Pt", "2d", 0, 0.5, 0.5]], "relaxed_in": "r²SCAN", "starting_structure": "a calculated one from the Alexandria database"}, "ground_state": {"method": "r²SCAN", "program": "our DFT code", "energy_above_hull_meV_per_atom": 47, "magnetic_order": "ferromagnetic"}, "notes_on_the_results": {"notes": ["Within 1.5 eV of the Fermi level the density of states, per eV and atom and averaged over about 0.1 eV, is highest (1.92) at −1.30 eV. Within 1.5 eV of the Fermi level it is lowest (0.26) at the upper end of that range.", "The remaining notes are on the crystal's structure and ground state.", "The crystal lies 47 meV per atom above another structure of this formula, one built by analogy with a form of CoPd₂Pt, in space group P4mm."]}, "run_times": {"this_property": ["Our DFT code, r²SCAN single point with density of states (4 atoms, 1,352 k-points, 9,375-point k-mesh for the density of states, spin-polarised): 1.8 min on 16 vCPUs (Intel Xeon)."]}}